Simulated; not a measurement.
{"formula": "CsSrAsBr6", "space_group": "P312", "property": "refractive index and optical absorption", "method": {"name": "r²SCAN+rVV10 by independent particles, moved to HSE06's gap, without excitons, local fields, phonons or spin–orbit coupling", "program": "dft", "known_error": "In our tests on 54 crystals with direct gaps over 1.2 eV, it missed the refractive index measured below the gap by 3% on average, while Abbe numbers were about a quarter too high, and absorption near the edge was often only half the measured."}, "notes": ["The onsets share the error of HSE06's gap. In our tests on 150 semiconductors to which it gave 1 to 4 eV, HSE06 missed the measured gap by 0.3 eV on average, and was up to about 1 eV too narrow in ionic ones.", "Coordinates of k are in the reciprocal axes of the conventional cell.", "The remaining notes are on the crystal's structure and ground state.", "The gap of a halide in r²SCAN+rVV10 is typically 25 to 35% too narrow, by our tests."], "caution": "Some of these results are doubtful; see the notes after them.", "values": {"refractive_index_at_long_wavelengths": 1.91, "electronic_permittivity": 3.65, "refractive_index_at_589_nm": 2.0, "refractive_index_at_589_nm_by_polarisation": {"across c": 2.01, "along c": 1.99}, "birefringence_at_long_wavelengths": 0.007, "birefringence_at_589_nm": 0.011, "abbe_number": 13, "onset_of_direct_absorption_at_1_per_μm_eV": 4.04, "onset_above_band_gap_eV": 0.07, "onset_of_direct_absorption_at_10_per_μm_eV": 4.08, "direct_absorption_at_589_nm_per_μm": 0, "efficiency_of_an_ideal_solar_cell_0.5_μm_thick_by_direct_absorption_percent": 0.0}, "structure": {"cell": {"a": 7.427, "c": 7.683}, "sites": [["Cs", "1a", 0, 0, 0], ["Sr", "1d", "1/3", "2/3", 0.5], ["As", "1f", "2/3", "1/3", 0.5], ["Br", "6l", 0.3864, 0.0373, 0.706]], "relaxed_in": "r²SCAN+rVV10", "starting_structure": "a guess, made by putting other elements into a known structure and scaling its cell"}, "ground_state": {"method": "r²SCAN+rVV10", "program": "dft", "energy_above_hull_meV_per_atom": 103, "magnetic_order": "none"}, "notes_on_the_results": {"notes": ["Every transition is moved up by 0.56 eV, which makes the least direct gap 4.04 eV, as in HSE06. The band gap in HSE06 is 3.97 eV, and without phonons nothing is absorbed between the two.", "The transition across r²SCAN+rVV10's least direct gap, at a point near k = (0.33, 0.33, 0.31), is allowed: its Kane energy 2|p|²/m is 1.30 eV, as a mean over polarisations (2.0 across c and 0.00 along c).", "The polarisations' onsets lie close together: their spread, from where one reaches 1 per μm to where all do, is 0.05 eV.", "Up to 11 eV, the mean ε₂, smoothed by 0.1 eV, has peaks of 8.6 at 4.3 eV, 10 at 5.6 eV, 3.1 at 8.5 eV and 3.3 at 10.3 eV.", "Spin–orbit coupling, which is left out, narrows the least direct gap by 0.14 eV, and may move the onsets by as much."]}, "run_times": {"this_property": ["HSE06 single point with band energies (9 atoms, 3×3×3 k-mesh, bands at 5 k-points): 33 s on 16 vCPUs (Intel Xeon).", "r²SCAN+rVV10 single point with independent-particle optics (9 atoms, 4×4×4 k-mesh, 105 bands, k·p interpolation between the k-points): 60 s on 4 vCPUs (Intel Xeon).", "r²SCAN+rVV10 single point with independent-particle optics (9 atoms, 4×4×4 k-mesh, 1 k-point for the optics, 29 empty bands): 34 s on 4 vCPUs (Intel Xeon).", "Together these used 15 vCPU-minutes."]}}